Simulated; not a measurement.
{"formula": "Ni3CuN", "space_group": "Pm-3m", "property": "magnetic moments under pressure", "method": {"name": "r²SCAN, from cells of slightly less and more volume with the shape and atoms relaxed, at 0 K", "program": "dft", "known_error": "In our tests of r²SCAN on three strongly magnetic metals, the net moment's fall with pressure was within 12% of the measured one in two of them, but three times too small in YFe₂, and in 29 crystals whose d ln m/d ln V was 1 or more, another meta-GGA found no magnetic order in half, and typically differed by a factor of two in the rest."}, "caution": "The crystal's structure or ground state is in some doubt; see the notes after the results.", "structure": {"cell": {"a": 3.702}, "sites": [["Ni", "3c", 0, 0.5, 0.5], ["Cu", "1a", 0, 0, 0], ["N", "1b", 0.5, 0.5, 0.5]], "relaxed_in": "r²SCAN", "starting_structure": "a calculated one from the Materials Project"}, "values": {"log_moment_slope_with_log_volume": 3.79, "hydrostatic_bulk_modulus_GPa": 217}, "ground_state": {"method": "r²SCAN", "program": "dft", "energy_above_hull_meV_per_atom": 0, "magnetic_order": "ferromagnetic"}, "notes_on_the_results": {"notes": ["With 2% less and more volume (steps of 0.02 in ln V), and the shape and atoms relaxed, in the same magnetic order, the pressure changes by +4.58 and −4.11 GPa, which is a bulk modulus of 217 GPa.", "The integral of the spin density's size, which is 0.23 μB per atom, changes by −5.75% when squeezed and by +9.40% when stretched, so d ln m/d ln V is 3.79. The net moment changes by −0.054 and +0.091 μB per formula unit.", "The remaining notes are on the crystal's structure and ground state.", "DFT often gives a metal weak moments that the real one lacks, so this one's may not be real."]}, "run_times": {"this_property": ["r²SCAN relaxation in a fixed cell, 3 runs (5 atoms, 13×13×13 k-mesh, spin-polarised, 1 step): 7 to 8 s each on 16 vCPUs (AMD EPYC), summing to 23 s."]}}